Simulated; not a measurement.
{"formula": "Zn4SeS3", "space_group": "P-43m", "property": "a dopant's or impurity's charge states, levels and formation energy", "of": {"defect": "interstitial Cu"}, "series": ["Guests between the atoms in Zn4SeS3 (P-43m)", "Cu between the atoms in different crystals"], "results": {"r²SCAN": {"method": {"name": "r²SCAN supercell at one k-point, searched from several starting structures in PBEsol, corrected for its size, and set against HSE06's band edges, with the energies of the states that are stable or nearly so from a larger supercell of 96 atoms", "program": "VASP 6.6.1 for the supercells and the alignment of the band edges, and our DFT code for the host's permittivities, gap in HSE06 and competing phases, with our own scripts for the search, the relaxations and the size correction", "known_error": "As it's run here, against 10 measured levels of interstitials (all in Si or Ge), this method was 0.08 eV off on average, or 7% of the gap (18% at worst), where guessing mid-gap is 27% off. Any that it didn't find in the gap (2) count as at its edge. That passed our mark. The tests of the method as it's run here weren't blind: the calculation, and our rules for which values count, were refined after results on those cases had been seen, though nothing was fitted to them. Formation energies were checked only for 8 interstitial 3d metals in Si, and were 0.43 eV (16%) from measured ones on average, and mostly too low.", "formation_energies": "They are VASP's, all shifted by under 0.01 eV, which is our DFT code's difference from it on single points at a charge of +1, each with its own elements. That is because VASP's PAW files here are lighter."}, "values": {"host_band_gap_in_HSE06_eV": 3.03, "stable_charges": [1, -1], "further_charges_may_be_stable": true, "transition_levels": [{"charges": "+1/-1", "above_valence_band_eV": 2.98, "below_conduction_band_eV": 0.05}], "formation_energy_with_fermi_level_at_valence_band_top_eV": {"+1": -0.09, "-1": 5.87}, "formation_energy_with_fermi_level_in_mid_gap_eV": 1.42, "growth_for_these_energies": {"favours_the_defect": "most", "chemical_potentials_from_elements_at_0_K_eV": {"Cu": 0.0}, "in_equilibrium_with": ["elemental Cu"]}}, "bader_charges": {"method": "Bader's partition of r²SCAN's density in our DFT code, on VASP's structures and spins, in units of e. They are usually much smaller than formal charges.", "by_the_cell's_charge": {"+1": {"guest": 0.46, "nearest_neighbours": [{"element": "Zn", "count": 3, "mean_charge": 0.93, "in_the_perfect_crystal": 0.93}, {"element": "Se", "count": 1, "mean_charge": -0.85, "in_the_perfect_crystal": -0.84}, {"element": "S", "count": 3, "mean_charge": -0.98, "in_the_perfect_crystal": -0.97}]}, "−1": {"guest": 0.41, "nearest_neighbours": [{"element": "Zn", "count": 1, "mean_charge": 0.22, "in_the_perfect_crystal": 0.94}, {"element": "Se", "count": 1, "mean_charge": -0.83, "in_the_perfect_crystal": -0.84}, {"element": "S", "count": 2, "mean_charge": -0.96, "in_the_perfect_crystal": -0.97}]}}}, "second_code": {"method": "Our DFT code repeated the stable states in r²SCAN as single points on VASP's structures and spins, with its own PAW files and its own energies of the elements. It then searched each for a lower electronic state, with the spin free and the atoms held. The structures, the band edges, any change in a larger supercell and any hydrogen-like estimate are taken from the first calculation, so those aren't checked.", "levels_above_valence_band": {"(+1/−1)": {"VASP_eV": 2.98, "dft_eV": 2.99, "difference_as_percent_of_the_gap": 0.3}}, "formation_energy_from_the_elements_in_mid_gap": {"VASP_eV": 1.43, "dft_eV": 1.43, "difference_as_percent": -0.2}, "search_by_charge": {"+1": "It found no state more than 0.05 eV lower.", "−1": "It found no state more than 0.05 eV lower."}}, "g0w0": {"method": "Our DFT code ran G₀W₀ from r²SCAN, without spin–orbit coupling, on the host's own cell, with a k-mesh of 3×3×3, and on the defect's closed shells, with the supercell's 48 sites and one k-point. A closed shell's quasiparticle gives the level with the atoms held, and our own code corrects that for the cell's size, taking its charge as a point. VASP's energy of the relaxation that follows is added where an electron leaves, and subtracted where one arrives. A level that takes several electrons at once is the mean of its steps. These levels weren't converged in the cell's size or checked against measurements, and a d or f level can depend strongly on the functional from which G₀W₀ starts.", "host's_gap_eV": 3.4, "levels": {"(+1/−1)": {"r²SCAN's_level_as_percent_of_HSE06's_gap": 98, "G₀W₀'s_level_above_its_valence_band_eV": 3.3, "as_percent_of_its_gap": 97, "steps": [{"from_charge": 1, "to_charge": 0, "G₀W₀'s_level_with_the_atoms_held_eV": 4.12, "r²SCAN's_relaxation_energy_eV": 0.4, "change_in_a_larger_supercell_eV": -0.05}, {"from_charge": -1, "to_charge": 0, "G₀W₀'s_level_with_the_atoms_held_eV": 2.37, "r²SCAN's_relaxation_energy_eV": 0.6, "change_in_a_larger_supercell_eV": -0.04}]}}}}, "HSE06": {"method": {"name": "HSE06 supercell at one k-point, with the atoms relaxed from where r²SCAN left them after a search in PBEsol, and corrected for its size, with r²SCAN's changes of energy in a larger supercell of 96 atoms", "program": "Our DFT code, after the semilocal runs in VASP 6.6.1, with our own scripts for the search, the relaxations and the size correction", "known_error": "As it's run here, against 9 measured levels of interstitials (all in Si or Ge), this method was 0.13 eV off on average, or 12% of the gap (28% at worst), where guessing mid-gap is 26% off. Any that it didn't find in the gap (2) count as at its edge. That missed our pass mark, since it lacked over a fifth of the levels. It gave no value for 1 more. The tests of the method as it's run here weren't blind: the calculation, and our rules for which values count, were refined after results on those cases had been seen, though nothing was fitted to them."}, "values": {"host_band_gap_eV": 3.03, "stable_charges": [1, 0], "transition_levels": [{"charges": "+1/0", "rests_on": "a hydrogen-like model with r²SCAN's band mass", "above_valence_band_eV": 3.0, "below_conduction_band_eV": 0.03, "kind": "shallow donor"}]}, "second_code": {"method": "For a random sample, VASP repeated this study in HSE06 with its own PAW files, from the same structures of r²SCAN's, which it relaxed. It shares the host's gap, the step from the supercell's k-point to the valence-band top, the permittivity and r²SCAN's changes in a larger supercell. It tried only the spins that r²SCAN had, and made no search for a lower state.", "formation_energy_from_the_elements_in_mid_gap": {"dft_eV": 1.19, "VASP_eV": 1.16, "difference_as_percent": -1.9}, "result": "Neither code has a settled deep level."}}, "DD-RSH-CAM": {"method": {"name": "DD-RSH-CAM supercell at one k-point, with the atoms relaxed from where r²SCAN left them after a search in PBEsol, and corrected for its size, with r²SCAN's changes of energy in a larger supercell of 96 atoms", "program": "Our DFT code, after the semilocal runs in VASP 6.6.1, with our own scripts for the search, the relaxations and the size correction", "known_error": "As it's run here, against 9 measured levels of interstitials (all in Si or Ge), this method was 0.23 eV off on average, or 20% of the gap (54% at worst), and mostly too high, where guessing mid-gap is 26% off. Any that it didn't find in the gap (2) count as at its edge. That missed our pass mark, since it lacked over a fifth of the levels. It gave no value for 1 more. The tests of the method as it's run here weren't blind: the calculation, and our rules for which values count, were refined after results on those cases had been seen, though nothing was fitted to them."}, "values": {"host_band_gap_eV": 3.71, "stable_charges": [2, 1, 0], "transition_levels": [{"charges": "+2/+1", "above_valence_band_eV": 0.01, "below_conduction_band_eV": 3.7}, {"charges": "+1/0", "rests_on": "a hydrogen-like model with r²SCAN's band mass", "above_valence_band_eV": 3.67, "below_conduction_band_eV": 0.03, "kind": "shallow donor"}]}, "second_code": {"method": "For a random sample, VASP repeated this study in DD-RSH-CAM with its own PAW files, from the same structures of r²SCAN's, which it relaxed. It shares the host's gap, the step from the supercell's k-point to the valence-band top, the permittivity and r²SCAN's changes in a larger supercell. It tried only the spins that r²SCAN had, and made no search for a lower state."}}}, "formation_energy_from_the_elements_in_mid_gap": {"about": "The guest comes from its element at 0 K, and any atom that it replaces returns to its own, so no compound limits their chemical potentials. The Fermi level is in the middle of HSE06's gap, and each method has its own lowest charge there. The elements have r²SCAN's structures and magnetic orders in each method, but for weak moments and moves worth under 0.05 eV, and any change that r²SCAN found in a larger supercell is added in each. Unless it's noted otherwise, the r²SCAN and rev-vdW-DF2 values are VASP's, shifted by our DFT code's difference from it on single points in r²SCAN. The HSE06 value comes from the same code and supercells as its levels, with no dispersion forces. The rev-vdW-DF2 value comes from single points in VASP on r²SCAN's structures and spins, at each charge within 0.5 eV of the lowest in r²SCAN. HSE06's and rev-vdW-DF2's formation energies haven't been checked against measurements.", "r²SCAN": {"program": "VASP, shifted towards our DFT code", "charge": 1, "energy_eV": 1.43}, "HSE06": {"program": "our DFT code", "charge": 1, "energy_eV": 1.19, "by_charge_with_fermi_level_at_valence_band_top_eV": {"+1": -0.33}}, "rev-vdW-DF2": {"program": "VASP, shifted towards our DFT code", "charge": 1, "energy_eV": 1.47}, "agreement": {"on_the_sign": "they agree", "spread_eV": 0.28, "spread_as_percent_of_the_mean_size": 21}}, "explaining_quantities": {"about": "These are for the first supercell, and the charges that came out stable, except those whose energy is only an estimate. Each functional relaxes from the last one's structure, and stops once it's predicted to gain under 8 meV more (16 in r²SCAN, after its first step), so distances may be a few hundredths of an Å off its own minimum, or still the last one's. One k-point can split bonds that should be equal, by as much as 6% for a soft centre in a narrow gap, and so a splitting of that size doesn't show a real distortion. A guest's move off its site may be false too. Orbitals are Kohn–Sham ones at the supercell's one k-point, which misses the band edges, and count from that functional's own valence-band top with no correction for the cell's charge, so they aren't transition levels. The nearest atoms needn't all be bonded.", "host_band_edges_on_r²SCAN's_structure_with_the_mean_potentials_aligned": {"r²SCAN": {"valence_band_top_eV": 0.0, "conduction_band_bottom_eV": 2.4}, "HSE06": {"valence_band_top_eV": -0.42, "conduction_band_bottom_eV": 2.62}}, "host_static_permittivity_in_r²SCAN_principal_values": [8.8, 8.8, 8.8], "r²SCAN": {"moments_and_shares": "within VASP's atomic spheres", "by_charge": {"+1": {"no_atom_moved_in_this_functional": true, "nearest_atoms_Å": {"S": [2.34, 2.34, 2.37], "Se": [2.52], "Zn": [2.69, 2.73, 2.73, 2.88, 2.89, 2.91]}, "largest_move_of_a_host_atom_Å": 0.11, "the_cell's_moment_μB": 0, "highest_filled_orbital": {"eV": -0.32, "percent_on_the_guest": 36}, "lowest_empty_orbital": {"eV": 3.36, "percent_on_the_guest": 18}}, "-1": {"nearest_atoms_Å": {"S": [2.28, 2.29], "Se": [2.33], "Zn": [2.39]}, "largest_move_of_a_host_atom_Å": 1.6, "the_cell's_moment_μB": 0, "highest_filled_orbital": {"eV": 1.73, "percent_on_the_guest": 2}, "lowest_empty_orbital": {"eV": 3.69, "percent_on_the_guest": 6}}}}, "HSE06": {"moments_and_shares": "Hirshfeld's and Voronoi's, in our DFT code", "by_charge": {"+1": {"nearest_atoms_Å": {"S": [2.34, 2.35, 2.37], "Se": [2.51], "Zn": [2.71, 2.75, 2.75, 2.88, 2.89, 2.91]}, "largest_move_of_a_host_atom_Å": 0.11, "the_cell's_moment_μB": 0, "highest_filled_orbital": {"eV": -0.44, "percent_on_the_guest": 11}, "lowest_empty_orbital": {"eV": 4.1, "percent_on_the_guest": 13}}}}, "DD-RSH-CAM": {"moments_and_shares": "Hirshfeld's and Voronoi's, in our DFT code", "by_charge": {"+2": {"nearest_atoms_Å": {"S": [2.28, 2.32, 2.35], "Se": [2.47]}, "largest_move_of_a_host_atom_Å": 0.24, "the_cell's_moment_μB": 1, "moment_on_the_guest_μB": 0.85, "highest_filled_orbital": {"eV": -0.58, "percent_on_the_guest": 0}, "lowest_empty_orbital": {"eV": 2.71, "percent_on_the_guest": 70}}, "+1": {"nearest_atoms_Å": {"S": [2.35, 2.35, 2.37], "Se": [2.5], "Zn": [2.73, 2.76, 2.76, 2.88, 2.89, 2.91]}, "largest_move_of_a_host_atom_Å": 0.11, "the_cell's_moment_μB": 0, "highest_filled_orbital": {"eV": -0.49, "percent_on_the_guest": 4}, "lowest_empty_orbital": {"eV": 4.82, "percent_on_the_guest": 10}}}}}, "structure": {"host": {"relaxed_in": "r²SCAN", "relaxed_by": "our DFT code", "cell": {"a": 5.459}, "sites": [["Zn", "4e", 0.2564, 0.2564, 0.2564], ["Se", "1a", 0, 0, 0], ["S", "3c", 0, 0.5, 0.5]], "starting_structure": "an ordered model of a disordered alloy, made by putting other elements into a structure from the Materials Project or the Crystallography Open Database and relaxing it with the learned potential PET-OMat"}, "defect_in_r²SCAN": {"supercell_vectors_Å": [[-5.459, -5.459, 5.459], [-5.459, 5.459, 5.459], [-5.459, 0.0, -10.918]], "the_16_nearest_atoms_from_the_guest_by_charge_Å": {"+1": [["S", -1.32, 1.29, -1.43], ["S", 1.44, 1.29, 1.32], ["S", -1.32, -1.46, 1.32], ["Se", 1.45, -1.48, -1.44], ["Zn", 0.02, 2.69, -0.02], ["Zn", -2.73, -0.05, -0.02], ["Zn", 0.03, -0.05, 2.73], ["Zn", 0.02, -0.06, -2.87], ["Zn", 2.89, -0.06, -0.01], ["Zn", 0.03, -2.91, -0.02], ["S", -1.31, 4.03, 1.32], ["S", -1.31, 1.28, 4.06], ["S", -4.06, 1.29, 1.32], ["Zn", -2.58, 2.55, 2.58], ["Se", 1.43, 4.02, -1.43], ["Se", -4.05, -1.47, -1.43]], "-1": [["S", 1.96, 0.74, -0.9], ["S", -0.93, 0.73, 1.97], ["Se", -0.77, -2.06, -0.75], ["Zn", 1.66, 0.1, 1.72], ["Zn", 0.62, 2.1, -2.18], ["Zn", -2.16, -0.65, -2.12], ["Zn", -2.24, 2.09, 0.64], ["S", -0.77, 0.72, -3.43], ["Se", -0.74, 3.47, -0.7], ["S", -3.5, 0.71, -0.76], ["S", 2.08, -2.19, 2.13], ["Zn", 3.15, 1.93, 0.9], ["Zn", 0.84, 1.96, 3.2], ["Zn", 3.34, -0.65, -2.13], ["Zn", -2.17, -0.66, 3.36], ["Zn", -2.15, -3.37, 0.71]]}}}, "notes": {"on all the methods": ["Charges from +3 to −1 were calculated, in a supercell of 48 atoms whose images lie 9.5 Å apart. There, at one mean-value k-point, away from Γ, VASP relaxed 115 defect structures with PBEsol, and then, with r²SCAN, the best at each charge that the defect held. A relaxation stops, often at its first step in the second functional, once it is predicted to gain under 4 meV more in the first or 8 meV in the second (16 after its first step), and that gain is counted. One that runs out of steps may have up to 50 meV left. The size correction (after Kumagai and Oba) uses a static permittivity of 8.8. Of the structures in PBEsol, 84 began from random places, at charges of +2, +1, 0 and −1. An earlier best structure at each such charge was also relaxed further in PBEsol, towards a tolerance of 0.2 meV. Where PBEsol left other forms near the best there, the lowest few were relaxed in r²SCAN too. Last, three in PBEsol began from the best structure of a nearby charge. That stage, with its finds carried to nearby charges, lowered the first supercell's own state by 0.15 eV at −1. Since the first supercell's size can decide between close structures, one more of them, at a charge of −1, was relaxed in r²SCAN in a larger one too. No clearly lower state came of that.", "Only its likeliest places and some random ones were calculated, so a lower one may have been missed.", "A guest that takes a host atom's site, and leaves that atom between the others, can count as this defect too, but the search often misses such forms. The values aren't compared with those of the two as separate defects, which may cost less.", "Only the nearest neighbours are listed, so longer bonds may be left out.", "Every value leaves out spin–orbit coupling, which in r²SCAN narrows the host's gap by 0.05 eV (2%).", "The host was relaxed with its symmetry kept. On a coarser k-mesh that both codes took, VASP's gap with the supercell's PAW files differs from our DFT code's in HSE06 by −0.020 eV (−0.7%), and in DD-RSH-CAM by −0.018 eV (−0.5%).", "DD-RSH-CAM's share of exact exchange comes from the electronic permittivity in r²SCAN, and wasn't made self-consistent. Fitted to the screening in the random-phase approximation on r²SCAN's bands, its inverse range is 1.28 Å⁻¹.", "The search can still miss a lower structure. In 91 settled defects of a random sample, twelve further random starting structures at each charge that they held lowered the least energy at some Fermi level by over 0.1 eV in 11, in r²SCAN's first supercell. The median of those falls was 0.4 eV (17% of the gap), and the largest 1.9 eV. Counting unstable charges too, 27 of 424 states fell by over 0.1 eV. This record's search had one more round than was tested there, and how often that still misses a structure wasn't measured.", "At a charge of −1, the search's last stage replaced its earlier state, for a gain of under 0.5 eV. That earlier state could still be the lower in a larger supercell or a hybrid.", "To scale any error here, 0.1 eV is 3.3% of this crystal's gap in HSE06. The tests and other runs of ours that the methods' notes cite mostly used earlier builds of the programs."], "on r²SCAN": ["Aligned by the mean electrostatic potential, HSE06's valence-band top lies 0.42 eV below r²SCAN's, and its conduction-band bottom 0.22 eV above r²SCAN's, whose gap is 2.40 eV with the supercell's settings. Unless it is said below, a deep level stays put while those edges move, so its depth changes by that edge's shift.", "With r²SCAN, VASP also relaxed the states that are stable or nearly so in a larger supercell, of 96 atoms whose images lie 13.4 Å apart, and corrected them likewise. That changed their energies by −0.01 eV at +1, −0.07 eV at 0 and −0.11 eV at −1. The results include those changes, while the structures are the first cell's. Any other charge takes the change of the nearest one that was repeated. Counting from the valence-band top, the first cell alone gave (+1/0) shallow, about 0.034 eV from the conduction-band bottom by a hydrogen-like model.", "The level (+1/−1) takes more than one electron at once, but there the charge 0 lies 0.02 eV higher by a hydrogen-like estimate, so near that a negative U isn't shown.", "At a charge of +1, it has 3 S at 2.34 to 2.37 Å, 1 Se at 2.52 Å and 3 Zn at 2.69 to 2.73 Å. At a charge of −1, it has 2 S at 2.29 Å, 1 Se at 2.33 Å and 1 Zn at 2.39 Å, and one Zn atom has moved 1.6 Å away from it.", "Where Cu has a partly filled d or f shell, its levels are less sure, since r²SCAN misplaces such a shell.", "With the Fermi level at the valence-band top, the formation energy is 2.01 eV at a charge of +3. By these runs that charge is never stable, and in a larger cell the defect may not keep it.", "With the Fermi level less than 0.09 eV above the valence-band top its energy is below zero, so it would form until it had pushed the Fermi level back.", "At a charge of +2, where it isn't stable, the last carriers may be the band's own, which only so small a cell holds near the defect. The level (+1/−1) lies so near the conduction-band bottom that the charge −1 may not be stable. HSE06 often makes so wide a gap too narrow, by a few tenths of an eV or, in the widest, by over 2 eV, so levels may lie further from one edge or both than is given, and one just inside the true gap may be missed. The edges' error also passes into the formation energies of charged states, and of those with a shallow or localised carrier.", "The chemical potentials rest on energies at 0 K in r²SCAN, by our DFT code, of the elements, the host and any competing phases, each relaxed within its symmetry and searched for lower magnetic states in small cells. Those phases were picked from lists of known and predicted crystals by earlier calculations and learned potentials' estimates, so one may have been missed. Unmeasured cells that seem to be only the host with a little of the guest weren't counted."], "on HSE06": ["Our DFT code then relaxed the perfect cell and five of the defect's structures in HSE06, on the same lattice. The perfect cell's atoms hardly moved. The valence-band top and the gap of 3.03 eV are HSE06's by our DFT code for the crystal's own cell, whose atoms were relaxed likewise, but on a k-mesh and with its symmetry kept. That hardly changed the gap.", "At each structure's end our DFT code searched for a lower electronic state, with the net spin free. The atoms were held in that search, so it can miss a state that is lower only once they have moved. At a charge of +3 it found a state 0.11 eV lower, with a net moment of 0.0 μB, which isn't counted, since a carrier is in a band or a wide orbital there, which gains too much by exchange with itself in so small a cell.", "With r²SCAN, VASP also relaxed the states that are stable or nearly so in a larger supercell, of 96 atoms whose images lie 13.4 Å apart, and corrected them likewise. That changed their energies by −0.01 eV at +1, −0.07 eV at 0 and −0.11 eV at −1. HSE06 wasn't run in that cell, and its energies at those charges are given the same changes. Any other charge takes the change of the nearest one that was repeated.", "As the Fermi level rises through the gap, the defect's charge goes from +1 to 0. (+1/0) is shallow: no deeper state of its electron was found, and a hydrogen-like model with a calculated band mass of 0.19 free-electron masses binds it by roughly 0.034 eV. No negative state was found to be stable in the gap (though the crossing (+1/−1) lies only 0.11 eV inside the conduction band).", "Counting from the valence-band top, the study from r²SCAN's energies, in the same gap, has (+1/−1) at 2.98 eV.", "At a charge of +1, it has 3 S at 2.35 Å, 1 Se at 2.51 Å and 3 Zn at 2.71 to 2.75 Å.", "At a charge of −1 it can rearrange, but the best such structure that was found misses being stable by 0.25 eV where it comes nearest: it has 2 S at 2.30 Å, 1 Se at 2.33 Å and 1 Zn at 2.40 Å, and one Zn atom has moved 1.6 Å away from it.", "The defect's own relaxation in HSE06 gained 0.03 eV at +3, 0.07 eV at +2, 0.01 eV at +1, 0.01 eV at 0 and 0.01 eV at −1.", "Where Cu has a partly filled d or f shell, its levels are less sure, since its starting structures and spins come from semilocal functionals, and a hybrid too can misplace such a shell.", "A shallow level's depth isn't the hybrid's own, since the model takes the mass and permittivity that the study in r²SCAN used. HSE06 often makes so wide a gap too narrow, by a few tenths of an eV or, in the widest, by over 2 eV, so levels may lie further from one edge or both than is given, and one just inside the true gap may be missed."], "on DD-RSH-CAM": ["Our DFT code then relaxed the perfect cell and five of the defect's structures in DD-RSH-CAM, on the same lattice. The perfect cell's atoms hardly moved. The valence-band top and the gap of 3.71 eV are DD-RSH-CAM's by our DFT code for the crystal's own cell, whose atoms were relaxed likewise, but on a k-mesh and with its symmetry kept. That widened the gap by 0.01 eV. DD-RSH-CAM's share of exact exchange falls from 100% at short range to 18% at long range, which is the inverse of the crystal's electronic permittivity, and is half way between at 0.4 Å.", "At each structure's end our DFT code searched for a lower electronic state, with the net spin free. The atoms were held in that search, so it can miss a state that is lower only once they have moved. At a charge of +3 the state that counts is that search's, with opposed moments and no net spin, and lies 0.98 eV below the state with no net spin from which the search began, which is part of its gain on relaxing.", "With r²SCAN, VASP also relaxed the states that are stable or nearly so in a larger supercell, of 96 atoms whose images lie 13.4 Å apart, and corrected them likewise. That changed their energies by −0.01 eV at +1, −0.07 eV at 0 and −0.11 eV at −1. DD-RSH-CAM wasn't run in that cell, and its energies at those charges are given the same changes. Any other charge takes the change of the nearest one that was repeated.", "As the Fermi level rises through the gap, the defect's charge goes from +2 to +1, then 0. (+2/+1) lies 0.01 eV above the valence-band top and 3.70 eV below the conduction-band bottom. (+1/0) is shallow: no deeper state of its electron was found, and a hydrogen-like model with a calculated band mass of 0.19 free-electron masses binds it by roughly 0.034 eV. No negative state was found to be stable in the gap (though −1 misses by only 0.02 eV).", "Counting from the valence-band top, the study from r²SCAN's energies, in HSE06's gap of 3.0 eV, has (+1/−1) at 2.98 eV. That puts (+1/−1) 0.05 eV below HSE06's conduction-band bottom.", "At a charge of +1, it has 3 S at 2.36 Å, 1 Se at 2.50 Å and 3 Zn at 2.73 to 2.76 Å. At a charge of +2, with one unpaired electron and 85% of the atoms' spin on one Cu, it has 3 S at 2.28 to 2.35 Å and 1 Se at 2.47 Å.", "At a charge of −1 it can rearrange, but the best such structure that was found misses being stable by 0.02 eV where it comes nearest: it has 2 S at 2.33 Å, 1 Se at 2.33 Å and 1 Zn at 2.42 Å, and one Zn atom has moved 1.5 Å away from it.", "The defect's own relaxation in DD-RSH-CAM gained 1.03 eV at +3, 0.20 eV at +2, 0.02 eV at +1, 0.03 eV at 0 and 0.05 eV at −1.", "Where Cu has a partly filled d or f shell, its levels are less sure, since its starting structures and spins come from semilocal functionals, and a hybrid too can misplace such a shell. That near the valence-band top, and at so high a charge, (+2/+1) may not lie in the gap at all, given the error of the correction for the cell's size.", "A shallow level's depth isn't the hybrid's own, since the model takes the mass and permittivity that the study in r²SCAN used."]}, "run_times": ["HSE06 single point, with a search for lower states, in our DFT code (48 atoms): 119 s on 8 vCPUs (AMD EPYC).", "HSE06 relaxation, with a search for lower states, in our DFT code, 6 runs (48 to 49 atoms): 199 to 1,974 s each on 8 vCPUs (AMD EPYC, Intel Xeon).", "HSE06 band edges of the host in our DFT code, 2 runs (8 atoms): 8 to 19 s each on 16 vCPUs (AMD EPYC, Intel Xeon).", "HSE06 relaxation of the host's own cell in our DFT code (8 atoms): 12 s on 8 vCPUs (AMD EPYC).", "DD-RSH-CAM single point, with a search for lower states, in our DFT code (48 atoms): 456 s on 8 vCPUs (Intel Xeon).", "DD-RSH-CAM relaxation, with a search for lower states, in our DFT code, 7 runs (48 to 49 atoms): 435 to 2,591 s each on 8 vCPUs (Intel Xeon).", "DD-RSH-CAM band edges of the host in our DFT code, 2 runs (8 atoms): 13 to 25 s each on 16 vCPUs (AMD EPYC, Intel Xeon).", "DD-RSH-CAM relaxation of the host's own cell in our DFT code (8 atoms): 11 s on 8 vCPUs (AMD EPYC).", "HSE06 single point of a reference in our DFT code (1 atoms): 14 s on 8 vCPUs (AMD EPYC).", "r²SCAN single point, with a search for lower states, in our DFT code, 3 runs (48 to 49 atoms): 29 to 48 s each on 8 vCPUs (AMD EPYC, Intel Xeon).", "r²SCAN single point of a reference in our DFT code (1 atoms): 4 s on 8 vCPUs (AMD EPYC).", "G₀W₀ of the host in our DFT code (8 atoms): 8 s on 16 vCPUs (AMD EPYC).", "G₀W₀ of a doped supercell in our DFT code, 2 runs (49 atoms): 40 to 99 s each on 16 vCPUs (AMD EPYC, Intel Xeon)."]}